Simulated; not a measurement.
{"film": "amorphous In–Ga–Zn oxide (In:Ga:Zn = 4:2:3)", "defect": "one H in an oxygen vacancy", "method": "Plane-wave PAW DFT in VASP 6.6.1, with the potentials In_d, Ga_d_GW, Zn, O and H, at 450 eV, in a periodic amorphous cell of about 72 metal atoms, made self-consistent at the one k-point (¼, ¼, ¼). Each run begins with a rough one in PBEsol, which in a charged cell gives a BRMIX warning, as it starts from neutral atoms. Every run is a single point at a structure that r²SCAN relaxed in our DFT code, in a cell that a learned potential had quenched. A defect's structure is a minimum from a search about one site. It needn't be the lowest there, nor its charge the stable one. The cell has one defect for about 100 O, and a uniform background cancels any charge. Its O are matched to the perfect film's by the least movement, which also names any vacant site, and a distance from the defect is from the nearest of that site and its H. r²SCAN and LAK are meta-GGAs, and HSE06 is a screened hybrid. A quadrupole coupling, as NMR sees it, is C_Q = eQV_zz/h, where V_zz is the largest principal value in size of the electric field gradient at the nucleus, with the atoms at rest and no spin. η is that tensor's asymmetry, from 0 to 1, and near 1 the sign of C_Q means little. Q is 2.85783 for ²H, −25.58 for ¹⁷O, 772 for ¹¹⁵In, 107 for ⁷¹Ga and 122 for ⁶⁷Zn, in mb (Pyykkö, Mol. Phys. 116, 1328, 2018), the last good to 8%. The cores are frozen, so their polarisation is left out. The atoms described are any H, any hydroxyl's O, the nearest metal to any H on metal and, where electrons are trapped, the nearby metal or pair of metals whose spheres gain most s electrons in r²SCAN. Beside an H, those must also match the metals that hold the electrons in our DFT code. If that leaves no O or no metal, the most changed one is added, which is that within 4 Å whose 1s level the defect moves most, up or down. In, Ga and Zn count as bonded to O within 2.65, 2.35 and 2.5 Å, and to H within 2.45, 2.2 and 2.25, and H to O within 1.3.", "film's_making": "The film is modelled by 6 cubic, periodic and stoichiometric cells of 168 atoms, with no surface and no hydrogen of their own. A learned potential cooled each from a melt, at 10 K/ps from 1,900 to 700 K, at no pressure. 2 more of this film's cells were dropped for beginning to crystallise. r²SCAN relaxed the cells to zero pressure, though a cube keeps a shear stress of about 1 GPa, and aged them: it put a vacancy (neutral, and +2) or a proton at each O, or a hydride beside each metal atom, relaxed, undid that and relaxed again, and kept any form that was over 0.04 eV lower with no O–O or metal–metal bond. A wider search can still find lower ones. A sputtered or ALD film isn't made so, and its structure may differ.", "known_errors": "Against PySCF's r²SCAN with all electrons in 11 small molecules, the gradients at In, Ga and Zn were on average 10 to 12% too small with the usual potentials, and 2 to 4% with semicore ones, which free the next s and p shells. With either they were about 4% too small at O, and 3% too large at H. In four cells of amorphous InGaZnO₄, semicore potentials raised In's by 10%, Ga's by 9% and Zn's by 4%. No value here is corrected for that. In five defects' cells with the usual potentials, a cutoff of 600 eV or four k-points moved an element's in r²SCAN by under 1% on average. No larger cell was tried, and no second code has repeated a film.", "lab_check": "Against seven measured couplings of Zn, Ga and O in crystalline oxides and hydroxides, r²SCAN's median miss was 20%, which misses our bar of 15%, LAK's 20% and HSE06's 18%. r²SCAN's were 20 to 26% too small at three Ga, 43% at the one Zn, and up to 17% too large at three O. With semicore potentials, which we tried afterwards, its median miss was 18%. We found none at In or H, or in a film.", "series": "Quadrupole couplings: single H atoms in oxygen vacancies in amorphous In–Ga–Zn oxide (In:Ga:Zn = 4:2:3)", "cell": {"name": "cell 2, site 113", "atoms_with_no_defect": "In32 Ga16 Zn24 O96", "side_Å": 12.93, "film's_density_g/cm³": 6.04}, "charge": "−1", "hydrogen_is": "H on metal", "metals_about_the_vacant_site_in_the_perfect_film": "In3", "atoms_within_4_Å_of_the_defect_or_described_below,_by_their_numbers_in_this_cell,_xyz_in_Å": "the vacant site: -0.55 -0.62 0.97; H 167: 0.00 0.00 0.00; In 14: -0.85 0.87 1.75; In 3: -0.13 -1.38 -1.13; In 15: -0.65 -1.64 2.86; In 16: 1.85 1.26 -0.53; O 94: 0.69 -2.77 0.37; O 112: -0.11 2.35 -1.02; O 158: 1.51 -0.30 -2.15; O 109: 1.05 2.08 1.34; O 88: -2.52 1.22 0.30; O 120: 2.72 -0.70 0.10; Ga 36: -1.77 1.74 -1.34; O 136: -2.04 -2.25 -0.86; O 87: 1.53 -1.33 2.85; O 159: -1.86 0.09 -2.22; Ga 44: 2.10 -1.97 1.26; Zn 57: -3.07 -2.43 0.86; O 141: -2.97 -1.77 2.70; O 153: -0.71 -3.81 2.53; O 95: -1.72 2.21 3.05; O 103: 0.60 -2.77 -2.54; Zn 60: 3.17 -1.36 -1.84; Ga 41: 0.17 -4.46 0.97; Ga 46: -3.39 -0.96 -1.81; In 6: 0.01 3.97 0.23", "about_this_form": ["In r²SCAN this form's highest filled level lies over the conduction edge or within 0.3 eV of it, so in a larger cell the band may take its electrons.", "Its H is bonded as at charge +1, and metals nearby trap the two further electrons. Except in Ga-rich films with no In, such forms nearly always lie over their site's form at +1 in HSE06, even with the Fermi level at the conduction edge."], "nuclei": [{"nucleus": "²H of atom 167", "is": "an H on metal", "neighbours_(and_how_many_O_each_metal_has)": "In at 1.79 Å (5 O), In at 2.13 Å (3 O), In at 2.30 Å (6 O); nearest O at 2.56 and 2.64 Å", "C_Q_MHz": {"r²SCAN": 0.056, "LAK": 0.058, "HSE06": 0.057}, "η": {"r²SCAN": 0.35, "LAK": 0.34, "HSE06": 0.36}}, {"nucleus": "¹⁷O of atom 112", "is": "the most changed O within 4 Å", "neighbours_(and_how_many_O_each_metal_has)": "Ga at 1.80 Å (4 O), In at 2.04 Å (5 O), In at 2.29 Å (6 O)", "from_the_defect_Å": 2.56, "in_the_perfect_film": "Ga at 1.86 Å (5 O), In at 2.07 Å (5 O), In at 2.23 Å (5 O), In at 2.40 Å (6 O)", "moved_from_there_Å": 0.46, "in_the_perfect_film_in_r²SCAN": {"C_Q_MHz": 2.78, "η": 0.88}, "C_Q_MHz": {"r²SCAN": 5.6, "LAK": 5.3, "HSE06": 5.8}, "η": {"r²SCAN": 0.33, "LAK": 0.34, "HSE06": 0.33}}, {"nucleus": "¹¹⁵In of atom 3", "is": "the nearest metal to an H on metal", "neighbours": "O at 2.11, 2.11, 2.20, 2.21 and 2.53 Å; H at 1.79 Å; nearest metal Ga at 3.32 Å", "from_the_defect_Å": 1.79, "in_the_perfect_film": "O at 2.09, 2.11, 2.15, 2.17, 2.21 and 2.45 Å; nearest metal Ga at 3.29 Å", "moved_from_there_Å": 0.21, "in_the_perfect_film_in_r²SCAN": {"C_Q_MHz": 203, "η": 0.71}, "C_Q_MHz": {"r²SCAN": 302, "LAK": 301, "HSE06": 315}, "η": {"r²SCAN": 0.71, "LAK": 0.7, "HSE06": 0.69}}, {"nucleus": "¹¹⁵In of atom 14", "is": "a metal with a share of the trapped electrons", "neighbours": "O at 2.06, 2.24 and 2.29 Å; H at 2.13 Å; nearest metal In at 2.75 Å", "from_the_defect_Å": 1.7, "in_the_perfect_film": "O at 2.04, 2.05, 2.15, 2.16 and 2.23 Å; nearest metal Ga at 3.11 Å", "moved_from_there_Å": 0.66, "s_electrons_gained_in_r²SCAN": 0.15, "in_the_perfect_film_in_r²SCAN": {"C_Q_MHz": -158, "η": 0.84}, "C_Q_MHz": {"r²SCAN": -313, "LAK": -320, "HSE06": -338}, "η": {"r²SCAN": 0.58, "LAK": 0.57, "HSE06": 0.55}}, {"nucleus": "¹¹⁵In of atom 15", "is": "a metal with a share of the trapped electrons", "neighbours": "O at 2.09, 2.20, 2.20 and 2.33 Å; nearest metal In at 2.75 Å", "from_the_defect_Å": 2.15, "in_the_perfect_film": "O at 2.07, 2.10, 2.14, 2.18 and 2.23 Å; nearest metal Ga at 3.13 Å", "moved_from_there_Å": 0.16, "s_electrons_gained_in_r²SCAN": 0.13, "in_the_perfect_film_in_r²SCAN": {"C_Q_MHz": -162, "η": 0.98}, "C_Q_MHz": {"r²SCAN": -212, "LAK": -225, "HSE06": -229}, "η": {"r²SCAN": 0.42, "LAK": 0.38, "HSE06": 0.39}}], "other_atoms_within_4_Å": {"columns": "the atom (and its neighbours), its distance from the defect in Å, C_Q in MHz in the perfect film in r²SCAN, the same here in r²SCAN, LAK and HSE06, and η here in r²SCAN", "rows": ["In 16 (6 O and 1 H, was 6 O) 2.30 -251 -197 -194 -207 0.26", "O 94 (InGa2) 2.56 4.72 4.60 4.29 4.83 0.42", "O 158 (In3Zn) 2.64 -3.31 -2.03 -1.96 -2.16 0.79", "O 109 (In4, was In3) 2.69 5.34 -1.97 -1.82 -2.09 0.89", "O 88 (In2Ga) 2.78 4.20 4.78 4.45 5.05 0.54", "O 120 (In2GaZn) 2.81 -2.57 2.69 2.56 2.81 0.74", "Ga 36 (4 O, was 5 O) 2.82 13.4 11.8 11.9 12.1 0.92", "O 136 (InGaZn2) 2.87 2.27 1.96 1.81 2.03 0.33", "O 87 (In2Ga) 2.89 6.28 5.40 5.01 5.66 0.35", "O 159 (InGa2Zn) 2.90 -1.79 3.18 2.98 3.28 0.31", "Ga 44 (4 O) 2.99 6.6 6.6 6.7 6.9 0.84", "Zn 57 (4 O) 3.11 25.2 25.1 25.6 25.7 0.27", "O 141 (InGaZn) 3.19 4.76 4.62 4.39 4.83 1.00", "O 153 (InGa2) 3.56 5.40 5.44 5.20 5.60 0.23", "O 95 (InZn2) 3.69 3.92 4.72 4.35 4.95 0.46", "O 103 (InGa2) 3.81 5.01 5.09 4.74 5.32 0.37", "Zn 60 (5 O) 3.91 -9.5 -15.8 -16.1 -16.3 0.20", "Ga 41 (4 O) 3.91 18.4 20.8 20.7 21.4 0.32", "Ga 46 (5 O) 3.96 14.5 10.9 11.1 11.4 0.63", "In 6 (5 O) 3.97 207 -262 -260 -277 0.69"]}, "run_times": ["r²SCAN ground state, with core levels and field gradients, in VASP, 2 runs (168 atoms): 508 to 635 s each on 16 vCPUs (AMD EPYC, Intel Xeon).", "LAK ground state, with core levels and field gradients, in VASP (168 atoms): 1,312 s on 16 vCPUs (Intel Xeon).", "HSE06 ground state, with core levels and field gradients, in VASP (168 atoms): 3,791 s on 16 vCPUs (AMD EPYC)."]}